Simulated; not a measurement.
{"formula": "CoB2S4O16", "space_group": "P2_1/c", "property": "orbital make-up of the electronic states", "method": {"name": "r²SCAN+U (U = 2.3 eV on Co), with Löwdin's projections of the states", "program": "our DFT code", "known_error": "In our tests on eleven compounds of Cr to Ni, VASP's U, which acts on other orbitals than our DFT code's, gave the d states 1 to 9 points more of the valence edge, in one made the lowest empty state another band's, and moved the d states' centre up by up to 0.4 eV and the anion's p down by up to 0.6 in the five where those were compared, while another choice of orbitals often changes a share by 10 to 60% of itself."}, "notes": ["Our DFT code projects the states on free atoms' orbitals, made orthogonal by Löwdin's method, and our own script averages over energy, so counts and shares are approximate.", "A shell's centre is the mean energy of the middle 80% of its filled states, over all its element's atoms, and its marks are the means around their 10% and 90% points. Its count includes its share of the bonds, so a formally empty shell has one too.", "Energies are from the valence-band top, and states are counted down to −12 eV. A shell may have gaps between its marks, so its centre is a mean and needn't be a level. Weight in a distant band can pull a mark far out, and the centre too.", "The U lowers the filled states of the shell that it acts on and raises the empty ones, so these figures depend on its size.", "The shares of the highest filled and the lowest empty state are means over any states that are degenerate with them. Those within 0.3 eV can differ, since a flatter band nearby can outweigh that state.", "The rest of the states lies in shells that aren't named, such as most elements' outer s, or in no orbital, as between the atoms. Most metals' empty p shells aren't projected on, so their neighbours' counts and shares take in part of that weight.", "The remaining notes are on the crystal's structure and ground state.", "In our tests on oxides, the gap in r²SCAN with a U missed measured ones by 0.5 eV on average, and was about as often too wide as too narrow.", "r²SCAN+U can choose the wrong magnetic order, or give one to a crystal that really has none."], "caution": "Some of these results are doubtful; see the notes after them.", "values": {"filled_shells": {"Co 3d": {"electrons_per_atom": 7.1, "centre_eV": -2.14, "lower_mark_eV": -5.2, "upper_mark_eV": -0.1}, "B 2p": {"electrons_per_atom": 1.1, "centre_eV": -8.14, "lower_mark_eV": -11.4, "upper_mark_eV": -4.2}, "S 3p": {"electrons_per_atom": 1.3, "centre_eV": -6.99, "lower_mark_eV": -10.0, "upper_mark_eV": -3.3}, "O 2p": {"electrons_per_atom": 4.8, "centre_eV": -3.66, "lower_mark_eV": -8.3, "upper_mark_eV": -1.0}}, "shares_within_0.3_eV_of_the_valence_band_top_percent": {"Co 3d": 68, "O 2p": 31, "the rest": 1}, "shares_within_0.3_eV_of_the_conduction_band_bottom_percent": {"Co 3d": 95, "O 2p": 3, "S 3p": 1, "the rest": 1}, "shares_of_the_highest_filled_state_percent": {"Co 3d": 62, "O 2p": 37, "the rest": 1}, "shares_of_the_lowest_empty_state_percent": {"Co 3d": 95, "O 2p": 3, "S 3p": 1, "the rest": 1}}, "structure": {"cell": {"a": 7.896, "b": 8.138, "c": 9.624, "beta": 118.71}, "sites": [["Co", "2a", 0, 0, 0], ["B", "4e", 0.2813, 0.0518, 0.6297], ["S", "4e", 0.0025, 0.6241, 0.1659], ["S", "4e", 0.4463, 0.15, 0.1669], ["O", "4e", -0.0001, 0.1351, 0.1865], ["O", "4e", 0.0618, 0.73, 0.6165], ["O", "4e", 0.1283, 0.0209, 0.6745], ["O", "4e", 0.2011, 0.0726, 0.4569], ["O", "4e", 0.2888, 0.034, 0.0866], ["O", "4e", 0.3701, 0.2017, 0.7184], ["O", "4e", 0.4179, 0.5818, 0.1671], ["O", "4e", 0.452, 0.6953, 0.4151]], "relaxed_in": "r²SCAN+U (U = 2.3 eV on Co)", "starting_structure": "a calculated one from the Open Quantum Materials Database"}, "ground_state": {"method": "r²SCAN+U", "program": "our DFT code", "energy_above_hull_meV_per_atom": 0, "magnetic_order": "antiferromagnetic"}, "notes_on_the_results": {"notes": ["What a shell has below the lowest energy that is counted, as in the 2s bands of N, O and F, is left out, so its count can be short. That limit may run through a band here, so the marks and centres of B 2p and S 3p may depend on it.", "The remaining notes are on the crystal's structure and ground state.", "The electrons with a U may settle in several states, and this is the lowest that a search found in this cell."]}, "run_times": {"this_property": ["Our DFT code, r²SCAN+U single point with density of states (46 atoms, 36 k-points, 392-point k-mesh for the density of states, spin-polarised): 5.4 min on 16 vCPUs (AMD EPYC)."]}}